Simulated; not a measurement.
{"formula": "Zn3As2", "space_group": "P4_2/nmc", "property": "the band gap in LAK, TASK, mTASK or HLE17, semilocal stand-ins for a hybrid", "method": {"name": "a meta-GGA made for gaps, starting from the crystal as relaxed in r²SCAN", "program": "VASP 6.6.1", "settings": {"functional": "mTASK"}, "run_in": "mTASK", "in_general": "Each meta-GGA is self-consistent on the ground state's structure and magnetic order, without spin–orbit coupling. Against measured gaps, our mean signed errors for s–p semiconductors and for insulators over 4.5 eV were: TASK +0.1 and −0.5 eV, mTASK +0.4 and +0.5, LAK −0.2 and −2.4, HLE17 −0.3 and −1.7, and r²SCAN −0.6 and −2.5. All were low for oxides with empty d shells, and TASK averaged −0.7 in oxides and fluorides. VASP gives the levels, and our own scripts find the band edges. Any check in GPAW calls Libxc through a wrapper of our own for LAK and HLE17, and makes some of its PAW files afresh."}, "structure": {"origin_choice": 2, "cell": {"a": 8.316, "c": 11.736}, "sites": [["Zn", "8g", 0.25, 0.0302, 0.136], ["Zn", "8g", 0.25, 0.5029, 0.3951], ["Zn", "8g", 0.25, 0.5285, 0.8607], ["As", "4c", 0.75, 0.25, 0.0022], ["As", "4d", 0.25, 0.25, 0.4962], ["As", "8f", 0.002, 0.998, 0.25]], "relaxed_in": "r²SCAN", "starting_structure": "a calculated one from the Materials Project"}, "values": {"band_gap_in_mTASK_in_eV": 0.5, "excess_of_the_least_direct_gap_over_the_band_gap_in_mTASK_in_eV": 0}, "notes_on_the_results": {"notes": ["Band gap in mTASK, by VASP, on the structure that r²SCAN gave: 0.50 eV, direct, at Γ.", "Band gap in r²SCAN itself, by our DFT code in the ground state: 0.22 eV, direct, at Γ."]}, "run_times": {"this_calculation": ["VASP, mTASK ground state and band-edge search (40 atoms, 36 k-points): 85 min on 16 vCPUs (AMD EPYC)."]}}